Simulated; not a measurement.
{"formula": "YCo2Al10", "space_group": "Cmcm", "property": "surface energy and work function", "of": {"face": "(1 1 1)", "terminations": ["YAl, with Al at 0.26 Å beneath it as cut", "2 Al, with Al at 0.16 Å beneath it as cut"]}, "method": {"name": "r²SCAN on a slab", "program": "dft", "known_error": "In our r²SCAN tests, work functions were 0.2 eV too low on average and up to 0.7 (37 faces of 16 crystals), and five elements' mean surface energies within 21% of measurement; compounds' are untested."}, "notes": ["The slab has no spin, so any moment that Co would take up at the face is left out.", "The surface stress is rough: in our test on one face of a metal, it went from 0.8 to 1.9 N/m with the mesh and the thickness.", "The cut breaks 22.9 Al–Al (2.58 to 2.99 Å), 17.5 Y–Al (3.08 to 3.57 Å), 13.4 Co–Al (2.50 to 2.70 Å) and 2.7 Y–Co (3.37 Å) bonds per nm², for the two new faces together.", "The slab's two sides differ, so its energy and stress are their means, and any pair of numbers is in the order of the terminations.", "The slab is bare and stoichiometric. A learned potential (PET-OMat) chose its cut and starting positions, from which r²SCAN relaxed it, with its middle held. A reconstruction may have been missed, and no other thickness was tried.", "The remaining notes are on the crystal's structure and ground state.", "r²SCAN puts the magnetic metals Cr, Fe and Co too low in energy beside many of their compounds, so one that has been made can seem unstable, most of all where that element is among its competing phases."], "structure": {"cell": {"a": 8.825, "b": 10.083, "c": 8.897}, "sites": [["Y", "4c", 0, 0.1255, 0.25], ["Co", "8d", 0.25, 0.25, 0], ["Al", "8e", 0.2252, 0, 0], ["Al", "8f", 0, 0.1577, 0.5983], ["Al", "8f", 0, 0.3765, 0.052], ["Al", "8g", 0.149, 0.6269, 0.25], ["Al", "8g", 0.2298, 0.3625, 0.25]], "relaxed_in": "r²SCAN", "starting_structure": "a guess, made by putting other elements into another crystal's structure, and relaxing or resizing it with learned potentials", "slab": {"atoms": 52, "thickness_A": 10.6, "surface_cell": {"a": 6.7, "b": 11.14, "gamma": 85.4}}}, "values": {"mean_surface_energy_J_per_m2": 1.52, "work_function_eV": [3.75, 4.32], "mean_tensile_surface_stress_averaged_over_directions_N_per_m": 1.9, "outer_atoms_move_out_from_slab_middle_A": [{"Y": -0.13, "Al": 0.14}, {"Al": {"least": -0.11, "greatest": 0.1}}]}, "ground_state": {"method": "r²SCAN", "program": "dft", "energy_above_hull_meV_per_atom": 2, "magnetic_order": "none"}, "notes_on_the_results": {"notes": ["Another cut of this face gives 1.46 J/m², as the mean of its two sides."]}, "run_times": {"this_property": ["The learned potential PET-OMat, first guess at the structure, which DFT may not use (26 atoms): 11 s on 4 vCPUs (Intel Xeon).", "The learned potential PET-OMat, screening and relaxations of candidate slabs, 4 runs (at most 112 atoms): from 61 s (1 face) to 4.3 min (13 faces) on 16 vCPUs, summing to 11 min.", "r²SCAN relaxation in a fixed cell, 6 runs (cell with vacuum): from 67 s (52 atoms, 36 k-points, 5 steps) to 3.3 min (104 atoms, 18 k-points, 6 steps) on 16 vCPUs, summing to 11 min.", "r²SCAN single point, 11 runs: from 17 s (26 atoms, 648 k-points) to 3.8 min (104 atoms, 45 k-points, cell with vacuum) on 16 vCPUs, summing to 15 min.", "Together these used 9.8 vCPU-hours.", "These runs were for 6 cuts of its faces together."]}}